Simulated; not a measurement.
{"formula": "Na3Tl3GeI8", "space_group": "R-3m", "property": "lattice thermal conductivity", "of": {"temperature_K": 600}, "method": {"name": "the phonons' Boltzmann equation with three-phonon, four-phonon and isotope scattering, and wave-like tunnelling between branches, on forces from r²SCAN+rVV10", "program": "The DFT code, phono3py 4.13 and FourPhonon 1.3, with our own scripts for the force constants", "known_error": "In our tests near 300 K, some in PBEsol, crystals that were too anharmonic for this method or had imaginary modes came out at 0.3 to 4 times the measured value."}, "notes": ["The crystal is taken as perfectly ordered, and any mixing of its elements on one kind of site, as in a solid solution, would usually lower the conductivity, and greatly if their masses differ widely.", "An element's sites are numbered in the order in which the structure lists them.", "Wavevectors q are in the reciprocal axes of the conventional cell.", "The vibrations are calculated without spin–orbit coupling, which can shift them with such heavy atoms.", "The remaining notes are on the crystal's structure and ground state.", "Without spin–orbit coupling, the gap in r²SCAN+rVV10 of a halide of Tl or Pb is typically about 10% too narrow.", "With spin–orbit coupling a gap in r²SCAN+rVV10 is usually too narrow, so it needn't be nearer the real one than the gap without."], "caution": "Some of these results are doubtful; see the notes after them.", "values": {"conductivity_W_per_m_K": null}, "structure": {"cell": {"a": 9.133, "c": 24.122}, "sites": [["Na", "9d", 0.5, 0, 0.5], ["Tl", "9e", 0.5, 0, 0], ["Ge", "3b", 0, 0, 0.5], ["I", "6c", 0, 0, 0.2406], ["I", "18h", 0.1598, 0.8402, 0.5708]], "relaxed_in": "r²SCAN+rVV10", "starting_structure": "a calculated one from the Alexandria database"}, "ground_state": {"method": "r²SCAN+rVV10", "program": "dft", "energy_above_hull_meV_per_atom": 37, "magnetic_order": "none"}, "notes_on_the_results": {"notes": ["The conductivity isn't settled, since in displacements as large as thermal motion's at 600 K the cubic forces are 49.0% of the harmonic ones, and we trust force constants of the lattice at rest only up to 30%. The fitted force constants give no imaginary phonon.", "Its phonons' widths are on average 31.3% of their frequencies, counting none as over 100%, where we trust this perturbation theory only up to 8%. Without four-phonon scattering, whose calculated rates are unsure once they are so high, the mean width would be 18.4%. The solution itself came to 0.24 W/(m K), as a mean over directions. That and the figures below may be far off, and count as no values. In our tests, crystals that were too anharmonic mostly came out at 0.4 to 0.9 times their measured conductivities, but CuI at 4 times. The force constants were fitted to the forces in 84 randomly displaced supercells, with Born charges found by perturbation theory with r²SCAN.", "By direction, the solution came to 0.22 W/(m K) in the plane of a and b, and 0.28 along c.", "The heat capacity is 1.07 MJ/(m³ K). In displacements as large as classical thermal motion's, the cubic forces are 49% of the harmonic ones. The strongest bonds set that figure, which says little of a loosely held atom. Over all the modes, most of which carry little heat, the phonons' widths are on average 31.3% of their frequencies, and would be 18.4% without four-phonon scattering. Four-phonon collisions make 21% of the scattering of those that carry the heat.", "Half of the heat is carried by phonons below 16 cm⁻¹, and nine tenths below 37, in a spectrum that reaches 170 and whose widest gap runs from 112 to 125. Half is carried by free paths of over 4.5 nm, in modes that hold 0.80% of the heat capacity. Half is carried by phonons that are faster than 1.1 km/s, and half by those that live longer than 3.4 ps. These medians follow whichever modes still carry the heat, so more scattering can raise them.", "By frequency, in steps of 10 cm⁻¹ from zero, the shares of the heat are 20, 46, 20, 4, 0, 2 and 3%, with 4% above 70. By branch, counted from the lowest at each wavevector, the first 6 carry 32, 25, 21, 4, 2 and 2%, and the other 39 together 14%.", "These are the 8 modes with the largest shares of the heat on this mesh of 441 wavevectors, each with its number of equivalent wavevectors, its frequency, speed and lifetime, and their joint share: branch 3 at q = (0, 0, 1/3), ×2, 11 cm⁻¹, 2.2 km/s, 27 ps, 6.6%; branch 2 at q = (1/7, 0, 0), ×6, 8 cm⁻¹, 1.7 km/s, 8.4 ps, 4.4%; branch 2 at q = (0, 1/7, 1/3), ×6, 7 cm⁻¹, 0.98 km/s, 27 ps, 3.8%; branch 3 at q = (1/7, 0, 0), ×6, 13 cm⁻¹, 2.3 km/s, 3.9 ps, 3.7%; branch 1 at q = (1/7, 0, 1/3), ×6, 9 cm⁻¹, 1.6 km/s, 10 ps, 3.6%; branch 3 at q = (1/7, 0, 1/3), ×6, 16 cm⁻¹, 2.0 km/s, 5.9 ps, 3.6%; branch 1 at q = (1/7, 0, 0), ×6, 7 cm⁻¹, 1.4 km/s, 8.4 ps, 3.0%; branch 1 at q = (0, 1/7, 1/3), ×6, 7 cm⁻¹, 0.90 km/s, 23 ps, 2.8%. The modes nearest Γ also stand for the longer waves that the mesh misses, so their shares, and those of the lowest frequencies, depend on the mesh. The four-phonon rates are sampled at random, so the lifetime and share of a mode that is scattered mostly that way can be far off.", "It would be 14% higher without four-phonon scattering, the same with one isotope of each element, and the same by relaxation times. Tunnelling between modes gives 57% of it, or 0.14 W/(m K), which is left out of the shares of the heat above. Our own correction for the longest sound waves, which phono3py's mesh samples poorly, gives 6% of the conductivity. In grains of 100 nm, whose walls scatter every phonon, it is 0.23 W/(m K), or 96% as much. That includes 0.14 W/(m K) of tunnelling, which was calculated again with the walls' scattering added to the modes' widths. Of the heat in those grains, tunnelling aside, half is carried below 17 cm⁻¹ and nine tenths below 51, and the lowest three branches carry 75%. With tunnelling, the conductivity within such a grain is 0.21 W/(m K) along a, 0.21 along b and 0.26 along c. Tunnelling isn't calculated again for the mean values without four-phonon scattering and with one isotope of each element, but is held at 0.14 W/(m K).", "By the fitted force constants, the lowest optical mode at Γ is 23 cm⁻¹, moving the atoms mostly perpendicular to c, with 74% of its kinetic energy on Tl and 24% on I (24% on I2); and the lowest mode of the waves that double the cell, at q = (0, 1/2, 1), is 12 cm⁻¹, with 49% of its kinetic energy on Tl and 46% on I (35% on I2 and 12% on I1). Under 40 cm⁻¹ the fit can be off by tens of cm⁻¹, and can hide a weak instability. A mode can be low because its atoms are heavy, so these shares needn't show which atom is held most loosely.", "At 600 K its phonons are strongly damped. Heat then also shifts their frequencies, which is left out, and can change the value by a third or more.", "A separate calculation of its harmonic spectrum, by frozen waves, found no imaginary mode at its own wavevectors."]}, "run_times": {"this_property": ["Drawing of randomly displaced supercells: 1 s on 4 vCPUs (Intel Xeon).", "r²SCAN+rVV10 single point, 82 runs: from 9 s (75 atoms, 1 k-point) to 51 s (75 atoms, 4 k-points) on 16 vCPUs (Intel Xeon), summing to 34 min.", "r²SCAN+rVV10 single point, 6 runs (45 atoms, 2 k-points): 22 to 36 s each on 4 vCPUs (Intel Xeon), summing to 2.9 min.", "r²SCAN DFPT permittivity and Born charges with their ground state (15 atoms, 3×3×3 k-mesh, further k-points of its own for the field's response): 48 s on 16 vCPUs (Intel Xeon).", "phono3py and FourPhonon, phonon Boltzmann transport with three-phonon scattering and randomly sampled four-phonon processes, after a fit of force constants to given forces (15 atoms, 441 three-phonon q-points): 2.9 min on 16 vCPUs (AMD EPYC).", "Together these used 10 vCPU-hours."]}}